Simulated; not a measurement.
{"formula": "Na2PdSe2", "space_group": "Cmc2_1", "property": "Raman spectrum", "method": {"name": "harmonic modes at Γ, from force constants, Born charges and Raman tensors by perturbation theory in r²SCAN, with Placzek's formula for a powder's areas at 532 nm and 300 K, off resonance", "program": "The DFT code, with our own scripts for the modes, their symmetries and their areas", "known_error": "In our tests on 40 insulators, half of 110 measured Raman lines were met within 1.4%, and nine in ten within 7%; the line of largest area was the one that is measured strongest in 8 of 10 crystals (whose spectra we took from memory), and no efficiency was set against a measured one."}, "notes": ["Strongest means of largest area. Widths aren't calculated, and a narrow line may stand taller.", "Only a few kinds of bond are examined in naming a mode's motion, so it may also stretch others.", "Stability away from Γ wasn't calculated."], "caution": "Some of these results are doubtful; see the notes after them.", "values": {"lines_allowed_by_symmetry": 27, "strongest_line_cm-1": 190, "strongest_line_percent_of_area": 24, "strongest_line_efficiency_1e-9_per_cm_per_sr": 2200, "total_efficiency_1e-9_per_cm_per_sr": 9300, "lines": [{"frequency_cm-1": 26, "symmetry": "A2", "area_percent_of_strongest": null, "kinetic_energy_and_motion": "Se 53%, Pd 37%"}, {"frequency_cm-1": 43, "symmetry": "A1", "area_percent_of_strongest": null, "kinetic_energy_and_motion": "Se 50%, Pd 39%"}, {"frequency_cm-1": 62, "symmetry": "B2", "area_percent_of_strongest": 1, "kinetic_energy_and_motion": "Se 56%, Pd 41%"}, {"frequency_cm-1": 63, "symmetry": "A1", "area_percent_of_strongest": 18, "kinetic_energy_and_motion": "Se 78%, Na 20%"}, {"frequency_cm-1": 79, "symmetry": "B2", "area_percent_of_strongest": 47, "kinetic_energy_and_motion": "Se 70%, Na 19%"}, {"frequency_cm-1": 94, "symmetry": "A2", "area_percent_of_strongest": 7, "kinetic_energy_and_motion": "Na 96%"}, {"frequency_cm-1": 99, "symmetry": "B1", "area_percent_of_strongest": 1, "kinetic_energy_and_motion": "Na 93%"}, {"frequency_cm-1": 103, "symmetry": "A1", "area_percent_of_strongest": 2, "kinetic_energy_and_motion": "Na 87%"}, {"frequency_cm-1": 110, "symmetry": "B2", "area_percent_of_strongest": 5, "kinetic_energy_and_motion": "Na 43%, Pd 36%, Se 21%"}, {"frequency_cm-1": 111, "symmetry": "B1", "area_percent_of_strongest": 5, "kinetic_energy_and_motion": "Na 87%"}, {"frequency_cm-1": 111, "symmetry": "A2", "area_percent_of_strongest": 1, "kinetic_energy_and_motion": "Na 88%"}, {"frequency_cm-1": 126, "symmetry": "A1", "area_percent_of_strongest": 5, "kinetic_energy_and_motion": "Pd 54%, Se 37%"}, {"frequency_cm-1": 139, "symmetry": "B2", "area_percent_of_strongest": 25, "kinetic_energy_and_motion": "Na 58%, Pd 23%, Se 19%"}, {"frequency_cm-1": 147, "symmetry": "A1", "area_percent_of_strongest": 17, "kinetic_energy_and_motion": "Na 79%, Se 19%"}, {"frequency_cm-1": 152, "symmetry": "B2", "area_percent_of_strongest": "<1", "kinetic_energy_and_motion": "Na 73%, Se 27%"}, {"frequency_cm-1": 163, "symmetry": "B2", "area_percent_of_strongest": 13, "kinetic_energy_and_motion": "Na 72%, Se 27%"}, {"frequency_cm-1": 164, "symmetry": "A1", "area_percent_of_strongest": 11, "kinetic_energy_and_motion": "Na 80%, Se 17%"}, {"frequency_cm-1": 169, "symmetry": "B1", "area_percent_of_strongest": 34, "kinetic_energy_and_motion": "Se 95%; stretches Pd–Se"}, {"frequency_cm-1": 169, "symmetry": "A2", "area_percent_of_strongest": 5, "kinetic_energy_and_motion": "Se 94%; stretches Pd–Se"}, {"frequency_cm-1": 181, "symmetry": "A1", "area_percent_of_strongest": 31, "kinetic_energy_and_motion": "Na 54%, Se 46%"}, {"frequency_cm-1": 190, "symmetry": "B2", "area_percent_of_strongest": 100, "kinetic_energy_and_motion": "Na 76%, Se 23%"}, {"frequency_cm-1": 205, "symmetry": "B2", "area_percent_of_strongest": 38, "kinetic_energy_and_motion": "Se 60%, Na 40%"}, {"frequency_cm-1": 212, "symmetry": "A1", "area_percent_of_strongest": 42, "kinetic_energy_and_motion": "Se 54%, Na 43%"}, {"frequency_cm-1": 230, "symmetry": "B1", "area_percent_of_strongest": "<1", "kinetic_energy_and_motion": "Pd 59%, Se 41%; stretches Pd–Se"}, {"frequency_cm-1": 231, "symmetry": "A2", "area_percent_of_strongest": "<1", "kinetic_energy_and_motion": "Pd 59%, Se 41%; stretches Pd–Se"}, {"frequency_cm-1": 234, "symmetry": "A1", "area_percent_of_strongest": 5, "kinetic_energy_and_motion": "Pd 52%, Se 44%; stretches Pd–Se"}, {"frequency_cm-1": 237, "symmetry": "B2", "area_percent_of_strongest": 1, "kinetic_energy_and_motion": "Pd 53%, Se 46%; stretches Pd–Se"}], "optical_modes_by_where_symmetry_allows_them": {"Raman": "5A2", "Raman and infrared": "9A1 + 4B1 + 9B2"}, "mean_electronic_permittivity": 7.27}, "structure": {"cell": {"a": 3.711, "b": 10.707, "c": 11.319}, "sites": [["Na", "4a", 0, 0.0634, 0], ["Na", "4a", 0, 0.3242, 0.2205], ["Pd", "4a", 0, 0.3648, 0.8788], ["Se", "4a", 0, 0.0468, 0.2592], ["Se", "4a", 0, 0.2225, 0.4998]], "relaxed_in": "r²SCAN", "starting_structure": "a calculated one from the Materials Project"}, "ground_state": {"method": "r²SCAN", "program": "dft", "energy_above_hull_meV_per_atom": 0, "magnetic_order": "none"}, "notes_on_the_results": {"notes": ["Its lines under 50 cm⁻¹ aren't counted among the strongest, in the shares or in the efficiencies. They lie close to the laser's own line, and their areas go nearly as the inverse square of an unsure frequency. As calculated, and in percent of the strongest line above 50 cm⁻¹, those areas are 59 at 26 and 15 at 43 cm⁻¹.", "In the vibration at 190 cm⁻¹, with the largest move of an atom taken as 0.1 Å, the first-order changes of length include −0.10 to +0.10 Å for Na–Se (2.94 to 3.34 Å long, and changing most at 2.94).", "For the three strongest lines above 50 cm⁻¹, the sites with at least 15% of the kinetic energy are: Na1 (70%) in the B2 line at 190 cm⁻¹; Se1 (40%), Se2 (31%) and Na2 (17%) in the B2 line at 79 cm⁻¹; Na1 (43%), Se2 (35%) and Se1 (20%) in the A1 line at 212 cm⁻¹. An element's sites are numbered in the structure's order.", "With a least direct gap of only 1.41 eV in r²SCAN, the Raman strengths are rough, and in our test a gap of 1.2 eV gave ZnO the wrong strongest line. They grow fast as a gap narrows, so any error in the gap shows in them, and a laser of 2.33 eV that is near the real gap, or above it, gives other strengths, by resonance.", "Polar modes are given at their transverse frequencies, with only the Raman area that is scattered within about 15 cm⁻¹ of those. Their longitudinal and oblique waves scatter at other frequencies, up to 249 cm⁻¹, and are left out of the lines, the total and the shares.", "The remaining notes are on the crystal's structure and ground state.", "An estimate puts this formula's other structure higher. It rests on a stored DFT result in the DFT code's r²SCAN+rVV10, shifted by a fit to the scale of the DFT code's r²SCAN. Only the shift depends on a structure that a learned potential relaxed.", "At its size, the gap in r²SCAN is typically 20 to 40% too narrow, by our tests, and can be under half the real one."]}, "run_times": {"this_property": ["r²SCAN DFPT Γ-point phonons, permittivity and Born charges with their ground state (10 atoms, 96 k-points, further k-points of its own for the field's response): 48 s on 16 vCPUs (AMD EPYC).", "r²SCAN DFPT Raman tensors and χ⁽²⁾ with their ground state (10 atoms, 72 k-points, 1,125-point k-mesh for the density and further k-points of its own for the field's response): 8.2 min on 16 vCPUs (Intel Xeon).", "Together these used 2.4 vCPU-hours."]}}